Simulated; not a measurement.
{"material": "amorphous Ta₅₃W₂₄Si₂₃ oxide", "family": "optical oxide films and glasses", "design": {"base": "Ta", "second": "W", "second_percent": 24, "third": "Si", "third_percent": 23, "fourth": null, "fourth_percent": 0}, "nominal_atomic_percent": {"O": 71.47, "Si": 6.56, "Ta": 15.12, "W": 6.85}, "method": "One cell of this glass, which learned potentials quenched from the melt and DFT then relaxed. One cell's values scatter about the glass's. Springs kept the hot anions from pairing. So fast a quench leaves more disorder than a real glass has, and the composition may really crystallise or unmix. VASP then calculated the cells in r²SCAN+rVV10 at one k-point, without spin. A cell counts as relaxed if no force is over 0.15 eV/Å. A learned potential proposes how the ions follow a strain or a field, and directions in which it slides are pinned. That can leave one cell's modulus a fifth too high. The moduli are Voigt's averages, an upper bound. Neighbours are counted within 1.32 times the cation's usual distance to its three nearest anions, and their means are over the cations. The mean bond length averages each kind of bond's median. The formation energy is from the elements' crystals and molecules, whose runs had their own cutoff and k-meshes, with no correction. The electrons' responses are plain r²SCAN's. The spectrum is of independent electrons on a finer mesh, with the empty bands raised by HSE06's shift. Tauc's line is fitted where α is 30,000 to 200,000 per cm, and no gap is given where it ends well below the cells' lowest transitions. The index is at 633 nm, from ε∞ in a finite field, with that spectrum's dispersion.", "check_against_measurements": {"summary": "Against measurements on dense films and bulk glasses of oxides and oxynitrides, this method's mean error, and its root-mean-square error in a change, were: density 1% low and 5% (45 cases); Young's modulus 18% low and 21% (29 cases); index 1% high and 3% (34 cases); dielectric constant κ 3% low and 37% (76 cases); Tauc gap 13% low and 23% (31 cases, and 1 with no value). Over amorphous materials of all sorts, they were 1% high and 2% for 50 bond lengths, and 1% high and 13% for 53 coordination numbers. No formation energy or thermal conductivity was compared.", "properties": {"density": {"bar": "met", "least_change_taken_as_resolved": "12%"}, "Young's modulus": {"bar": "missed, with an error in a change of 21% (23% among films), against a bar of 11% and 64% for predicting no change", "least_change_taken_as_resolved": "26%"}, "refractive index": {"bar": "missed, with an error in a change of 4.1% among films, against a bar of 3.5% and 19% for predicting no change", "least_change_taken_as_resolved": "7%"}, "dielectric constant κ": {"bar": "missed, with an error in a change of 37% (45% among films), against a bar of 15% and 90% for predicting no change", "least_change_taken_as_resolved": "57%"}, "Tauc gap": {"bar": "missed, with an error in a change of 23%, against a bar of 9% and 39% for predicting no change", "least_change_taken_as_resolved": "26%"}, "mean bond length": {"bar": "missed, with an error in a change of 2.7% among films, against a bar of 2% and 22% for predicting no change", "least_change_taken_as_resolved": "4%"}, "mean coordination number": {"bar": "missed, with an error in a change of 13% (15% among films), against a bar of 10% and 69% for predicting no change", "least_change_taken_as_resolved": "17%"}}}, "atoms_in_the_cell": {"O": 70, "Si": 7, "Ta": 14, "W": 7}, "density_g_per_cm3": 5.907, "youngs_modulus_gpa": 71.547, "mean_coordination": 5.0, "mean_bond_length_angstrom": 1.857, "formation_energy_ev_per_atom": -2.767, "bulk_modulus_gpa": 48.971, "shear_modulus_gpa": 28.471, "failures": [], "structure_from_the_learned_potential": {"cubic_cell_side_angstrom": 11.441, "positions_angstrom": {"O": [[4.115, 8.674, 7.935], [7.335, 4.523, 4.915], [6.387, 7.744, 8.406], [6.337, 6.093, 10.285], [9.836, 5.713, 0.057], [10.126, 0.214, 3.288], [4.581, 4.679, 4.511], [10.557, 8.084, 5.971], [7.206, 0.517, 2.681], [6.313, 1.839, 6.833], [2.71, 8.856, 5.736], [11.155, 5.379, 9.172], [4.952, 0.306, 4.231], [1.457, 3.488, 4.801], [4.299, 6.695, 6.18], [2.731, 9.443, 0.972], [8.499, 4.769, 2.51], [11.267, 5.306, 6.031], [2.136, 7.047, 1.637], [3.743, 9.456, 3.378], [8.803, 7.046, 9.453], [8.413, 6.533, 7.036], [0.4, 3.433, 7.506], [1.895, 7.021, 7.188], [7.936, 1.695, 8.804], [1.872, 9.177, 10.06], [0.803, 10.686, 7.346], [8.691, 9.885, 1.742], [5.187, 8.547, 1.357], [5.371, 9.336, 5.777], [4.183, 1.96, 9.083], [4.433, 11.243, 6.941], [8.85, 11.33, 7.514], [1.218, 6.755, 4.071], [7.629, 9.101, 6.746], [0.221, 5.168, 2.177], [9.219, 6.372, 4.397], [4.359, 4.038, 0.002], [1.412, 0.344, 9.78], [5.604, 1.776, 0.645], [6.545, 10.62, 8.664], [6.157, 5.137, 7.369], [10.419, 2.831, 9.554], [2.335, 0.011, 5.274], [0.187, 1.393, 5.838], [9.339, 2.638, 6.577], [8.415, 0.965, 10.99], [2.881, 1.689, 0.07], [4.616, 11.14, 1.6], [7.991, 9.731, 10.652], [5.828, 5.566, 1.561], [3.927, 7.225, 10.946], [10.124, 8.368, 0.034], [3.453, 2.145, 3.096], [5.75, 3.088, 2.712], [2.336, 1.39, 7.52], [9.848, 2.984, 0.588], [3.817, 2.662, 5.768], [7.352, 3.688, 11.435], [9.933, 3.785, 4.359], [10.257, 10.858, 9.619], [8.212, 4.307, 9.13], [0.988, 6.889, 10.839], [11.16, 8.385, 8.854], [7.644, 7.653, 0.756], [8.12, 0.594, 5.093], [1.501, 3.37, 9.806], [8.661, 9.414, 4.378], [2.642, 4.801, 2.9], [6.777, 7.147, 5.004]], "Si": [[8.65, 8.895, 0.437], [0.112, 3.843, 9.022], [1.404, 0.527, 6.479], [1.55, 5.974, 2.672], [4.105, 9.642, 1.826], [3.316, 7.802, 6.813], [8.693, 4.862, 4.14]], "Ta": [[8.679, 2.789, 10.305], [8.572, 7.754, 5.636], [5.418, 1.123, 2.576], [0.551, 6.932, 5.826], [3.876, 10.294, 5.052], [11.181, 3.26, 5.753], [5.904, 6.986, 0.445], [7.409, 5.93, 8.669], [8.35, 11.225, 9.524], [10.531, 7.004, 10.082], [4.409, 1.585, 7.196], [10.018, 4.59, 1.432], [5.84, 5.651, 5.596], [0.453, 10.106, 9.087]], "W": [[8.125, 1.34, 6.711], [2.471, 1.798, 9.883], [8.622, 10.876, 3.326], [5.756, 3.579, 0.883], [3.191, 3.507, 4.158], [2.364, 7.919, 11.376], [5.979, 9.253, 7.584]]}}, "structure_relaxed_by_dft": {"cubic_cell_side_angstrom": 11.303, "positions_angstrom": {"O": [[3.976, 8.654, 7.965], [7.224, 4.418, 4.86], [6.265, 7.671, 8.381], [6.264, 5.943, 10.202], [9.798, 5.568, 0.079], [9.979, 0.338, 3.19], [4.415, 4.784, 4.509], [10.522, 7.996, 5.795], [7.045, 0.624, 2.699], [6.286, 1.827, 6.795], [2.514, 8.517, 5.736], [10.947, 5.348, 8.974], [4.902, 0.05, 4.172], [1.605, 3.472, 4.658], [4.299, 6.575, 6.382], [2.551, 9.322, 0.907], [8.291, 4.765, 2.413], [11.301, 5.321, 5.779], [2.29, 6.86, 1.483], [3.501, 9.208, 3.331], [8.639, 7.019, 9.428], [8.33, 6.531, 6.985], [0.398, 3.422, 7.345], [1.838, 6.826, 7.319], [7.916, 1.736, 8.719], [1.888, 9.077, 9.83], [0.682, 10.669, 7.246], [8.536, 9.818, 1.737], [5.024, 8.411, 1.354], [5.185, 9.021, 5.746], [4.177, 1.883, 9.018], [4.425, 11.045, 6.833], [8.823, 11.22, 7.468], [1.522, 6.613, 3.972], [7.472, 9.044, 6.663], [0.299, 5.12, 2.172], [9.078, 6.325, 4.309], [4.338, 3.961, 11.043], [1.471, 0.414, 9.659], [5.524, 1.764, 0.718], [6.437, 10.557, 8.613], [6.138, 4.962, 7.324], [10.37, 2.781, 9.491], [2.254, 11.181, 5.207], [0.203, 1.447, 5.616], [9.275, 2.717, 6.438], [8.198, 0.96, 10.932], [2.791, 1.804, 0.211], [4.441, 10.956, 1.546], [7.902, 9.556, 10.52], [5.608, 5.471, 1.594], [3.973, 7.158, 10.631], [10.038, 8.235, 0.136], [3.251, 1.776, 3.088], [5.211, 3.106, 2.744], [2.34, 1.446, 7.317], [9.763, 2.882, 0.68], [3.974, 2.541, 5.549], [7.238, 3.634, 0.088], [9.838, 3.79, 4.133], [10.159, 10.81, 9.66], [8.202, 4.285, 9.107], [1.026, 6.767, 10.597], [10.959, 8.353, 8.751], [7.533, 7.536, 0.822], [8.058, 0.619, 5.053], [1.552, 3.447, 9.63], [8.564, 9.366, 4.345], [2.746, 4.559, 2.594], [6.693, 7.076, 4.927]], "Si": [[8.549, 8.774, 0.485], [0.122, 3.828, 8.866], [1.351, 0.573, 6.34], [1.708, 5.822, 2.565], [3.901, 9.469, 1.8], [3.233, 7.631, 6.946], [8.532, 4.823, 4.035]], "Ta": [[8.628, 2.771, 10.272], [8.512, 7.716, 5.541], [5.162, 1.062, 2.564], [0.773, 6.983, 5.695], [3.762, 10.027, 5.0], [11.128, 3.339, 5.557], [5.8, 6.891, 0.452], [7.322, 5.846, 8.582], [8.242, 11.098, 9.453], [10.389, 6.931, 9.968], [4.373, 1.537, 7.099], [9.934, 4.501, 1.516], [5.763, 5.593, 5.572], [0.433, 10.057, 8.989]], "W": [[8.098, 1.39, 6.669], [2.497, 1.872, 9.849], [8.476, 10.855, 3.293], [5.585, 3.593, 0.857], [3.303, 3.366, 3.94], [2.388, 7.801, 11.123], [5.859, 9.169, 7.538]]}}, "run_times": ["melt and quench on the learned potential PET-MAD-S 1.6 (with VASP's single points, to correct its pressure), 6 runs (98 to 102 atoms): 7,112 to 13,125 s each on 4 vCPUs (AMD EPYC, Intel Xeon).", "r²SCAN+rVV10 relaxation in VASP, 6 runs (98 to 102 atoms): 431 to 3,355 s each on 16 vCPUs (AMD EPYC, Intel Xeon).", "r²SCAN response to a field in VASP, 4 runs (98 to 102 atoms): 2,924 to 4,131 s each on 16 vCPUs (AMD EPYC).", "r²SCAN+rVV10 force constants in VASP, 4 runs (98 to 102 atoms): 646 to 1,448 s each on 16 vCPUs (AMD EPYC, Intel Xeon).", "r²SCAN+rVV10 elastic constants in VASP, 6 runs (98 to 102 atoms): 1,119 to 1,983 s each on 16 vCPUs (AMD EPYC, Intel Xeon).", "HSE06 levels in VASP, 4 runs (98 to 102 atoms): 333 to 467 s each on 16 vCPUs (AMD EPYC, Intel Xeon).", "r²SCAN optical spectrum in VASP, 4 runs (98 to 102 atoms): 645 to 1,363 s each on 16 vCPUs (AMD EPYC, Intel Xeon).", "r²SCAN response to a field in VASP (again, by damped steps, as the Born charges had missed their sum rule), 2 runs (98 to 101 atoms): 4,200 to 6,031 s each on 16 vCPUs (AMD EPYC)."]}